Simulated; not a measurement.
{"formula": "CsRb(O2)Cl", "space_group": "Cm", "property": "refractive index and optical absorption", "method": {"name": "r²SCAN+rVV10 by independent particles, moved to HSE06's gap, without excitons, local fields, phonons or spin–orbit coupling", "program": "dft", "known_error": "We have no test on magnets, and in our tests on 54 other crystals with direct gaps over 1.2 eV, it missed the refractive index measured below the gap by 3% on average."}, "notes": ["The onsets share the error of HSE06's gap. We have no test on such magnets, and in our tests on 44 magnetic insulators of 3d metals HSE06 missed the measured gap by 0.7 eV on average.", "Coordinates of k are in the reciprocal axes of the conventional cell.", "The remaining notes are on the crystal's structure and ground state.", "Where the moments lie on non-metals, the gap in r²SCAN+rVV10 can be far narrower than a hybrid functional's.", "r²SCAN+rVV10 can choose the wrong magnetic order, or give one to a crystal that really has none."], "caution": "Some of these results are doubtful; see the notes after them.", "values": {"refractive_index_at_long_wavelengths": 1.53, "electronic_permittivity": 2.34, "refractive_index_at_589_nm": 1.54, "refractive_index_at_589_nm_by_polarisation": {"at 41° from a": 1.51, "at 24° from c": 1.52, "along b": 1.6}, "birefringence_at_long_wavelengths": 0.09, "birefringence_at_589_nm": 0.096, "abbe_number": null, "onset_of_direct_absorption_at_1_per_μm_eV": 5.09, "onset_above_band_gap_eV": 2.6, "onset_of_direct_absorption_at_10_per_μm_eV": 5.28, "direct_absorption_at_589_nm_per_μm": 0, "efficiency_of_an_ideal_solar_cell_0.5_μm_thick_by_direct_absorption_percent": 0.3}, "structure": {"cell": {"a": 7.681, "b": 4.903, "c": 7.883, "beta": 107.05}, "sites": [["Cs", "2a", 0, 0, 0], ["Rb", "2a", 0.4518, 0, 0.5278], ["Cl", "2a", 0.7307, 0, 0.2815], ["O", "4b", 0.2218, 0.1357, 0.7487]], "relaxed_in": "r²SCAN+rVV10", "starting_structure": "a calculated one from the Alexandria database"}, "ground_state": {"method": "r²SCAN+rVV10", "program": "dft", "energy_above_hull_meV_per_atom": 28, "magnetic_order": "ferromagnetic", "kind_of_order_is_decided_in_this_method": false}, "notes_on_the_results": {"notes": ["Every transition is moved up by 1.77 eV, which makes the least direct gap 2.76 eV, as in HSE06. The band gap in HSE06 is 2.50 eV, and without phonons nothing is absorbed between the two.", "The transition across r²SCAN+rVV10's least direct gap, at the zone-boundary point k = (1, 0, 0), is forbidden or nearly so: its Kane energy 2|p|²/m is under 0.01 eV. No transition at that point up to 3.0 eV higher has a mean Kane energy of 1 eV.", "Direct absorption that is under 1 per μm, but can still matter in a thick piece, begins at the least direct gap of 2.76 eV.", "Some polarisation reaches 1 per μm at 5.07 eV, and at 5.28 eV all of them do, a spread of 0.21 eV. The first polarisation lies at 49° from a and the last at 27° from a, 75° apart.", "Up to 10 eV, the mean ε₂, smoothed by 0.1 eV, has peaks of 0.50 at 5.3 eV, 2.8 at 7.5 eV and 1.5 at 9.3 eV.", "The mean index rises by 0.0106 from 656 to 486 nm, for an Abbe number of 51.3, which doesn't count, since with phonons the crystal would absorb some of that light across its indirect gap.", "Sunlight (AM1.5G) offers 6.3 mA/cm² above the band gap of 2.50 eV, of which a film 500 nm thick on a mirror, with no reflection at its front, absorbs 0.2 by direct transitions. With only the radiative loss of a perfect absorber with that gap, a film's efficiency would be 0.3%. That is as uncertain as the absorption near the edge.", "The shift exceeds the gap that it corrects, so the strength of the absorption near the edge is uncertain. Where that absorption is strong, the index is uncertain too, even at long wavelengths. In a magnet one shift for all transitions is crude, and those within an ion's own shell, which colour many such crystals, are missing.", "The remaining notes are on the crystal's structure and ground state.", "The magnetic order is undecided, since the lowest states are too close to rank with confidence.", "The gap depends on the order: in r²SCAN+rVV10 and on the same k-points, another state, with opposed spins and no net moment, has a gap that is 0.22 eV wider."]}, "run_times": {"this_property": ["HSE06 single point with band energies (5 atoms, 63 k-points, bands at 7 k-points, spin-polarised): 17 s on 16 vCPUs (AMD EPYC).", "r²SCAN+rVV10 single point with independent-particle optics (5 atoms, 256 k-points, 45 bands, k·p interpolation between the k-points, spin-polarised): 49 s on 4 vCPUs (AMD EPYC).", "r²SCAN+rVV10 single point with independent-particle optics (5 atoms, 256 k-points, 1 k-point for the optics, 9 empty bands, spin-polarised): 54 s on 4 vCPUs (AMD EPYC).", "Together these used 11 vCPU-minutes."]}}